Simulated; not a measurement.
{"formula": "Ca3PdGa2", "space_group": "Pnma", "property": "orbital make-up of the electronic states", "method": {"name": "r²SCAN, with Löwdin's projections of the states", "program": "our DFT code", "known_error": "In our tests on 61 crystals, our DFT code and VASP agreed within 0.05 eV on a centre and 1 point on a share nine times in ten, but another choice of orbitals often changes a share by 10 to 60% of itself, and typically moves a centre by 0.1 eV, or by 0.3 for an early metal's d and 0.7 for a metal's p."}, "notes": ["Our DFT code projects the states on free atoms' orbitals, made orthogonal by Löwdin's method, and our own script averages over energy, so counts and shares are approximate.", "A shell's centre is the mean energy of the middle 80% of its filled states, over all its element's atoms, and its marks are the means around their 10% and 90% points. Its count includes its share of the bonds, so a formally empty shell has one too.", "Energies are from the Fermi level, and states are counted down to −12 eV, or −17 for Ga 4s and Ga 4p. A shell may have gaps between its marks, so its centre is a mean and needn't be a level. Weight in a distant band can pull a mark far out, and the centre too.", "Densities of states are of both spins, and are converged to about 5%, except beside narrow peaks and in dips. Those at the Fermi level are averaged over about 0.1 eV, so beside a steep edge they take in its tail.", "The rest of the states lies in shells that aren't named, such as most elements' outer s, or in no orbital, as between the atoms. Most metals' empty p shells aren't projected on, so their neighbours' counts and shares take in part of that weight.", "The empty d shell of Ca is projected on for the shares, and not for the counts.", "The d shell of Ca is wide enough to take in part of the neighbours' states, so its weight at the Fermi level can be too high."], "values": {"filled_shells": {"Pd 4d": {"electrons_per_atom": 9.5, "centre_eV": -3.29, "lower_mark_eV": -3.9, "upper_mark_eV": -2.5}, "Ga 4s": {"electrons_per_atom": 1.6, "centre_eV": -5.99, "lower_mark_eV": -7.1, "upper_mark_eV": -2.1}, "Ga 4p": {"electrons_per_atom": 2.9, "centre_eV": -1.47, "lower_mark_eV": -3.5, "upper_mark_eV": -0.2}}, "states_at_the_fermi_level_per_eV_per_atom": 0.64, "mean_states_per_eV_per_atom_in_ranges_from_the_fermi_level": {"−1.5 to 0 eV": 0.57, "−0.3 to 0 eV": 0.69, "0 to 0.3 eV": 0.64, "0 to 1.5 eV": 0.63}, "shares_at_the_fermi_level_percent": {"Ga 4p": 54, "Ca 3d": 32, "Pd 4d": 6, "Ga 4s": 1, "the rest": 8}, "states_at_the_fermi_level_per_eV_per_atom_of_its_element": {"Ca 3d": 0.4, "Pd 4d": 0.21, "Ga 4s": 0.029, "Ga 4p": 1.03}}, "structure": {"cell": {"a": 12.046, "b": 4.372, "c": 11.85}, "sites": [["Ca", "4c", 0.0553, 0.25, 0.1188], ["Ca", "4c", 0.2118, 0.25, 0.8034], ["Ca", "4c", 0.3866, 0.25, 0.0579], ["Pd", "4c", 0.1219, 0.25, 0.369], ["Ga", "4c", 0.2944, 0.25, 0.4997], ["Ga", "4c", 0.4691, 0.25, 0.8041]], "relaxed_in": "r²SCAN", "starting_structure": "a calculated one from the Alexandria database"}, "ground_state": {"method": "r²SCAN", "program": "our DFT code", "energy_above_hull_meV_per_atom": 58, "magnetic_order": "none"}, "notes_on_the_results": {"notes": ["Within 1.5 eV of the Fermi level the density of states, per eV and atom and averaged over about 0.1 eV, is highest (0.79) at +0.90 eV. Within 1.5 eV of the Fermi level it is lowest (0.37) at the lower end of that range."]}, "run_times": {"this_property": ["Our DFT code, r²SCAN single point with density of states, 2 runs (24 atoms, 72 k-points, 540-point k-mesh for the density of states): 64 s to 3.2 min each on 16 vCPUs.", "Of these, the runs added for the analysis of the shells (methods run: r²SCAN) used 17 vCPU-minutes.", "Of these, the runs added for the analysis of the Fermi level (methods run: r²SCAN) used 51 vCPU-minutes.", "A calculation may also rest on runs that weren't added for it."]}}